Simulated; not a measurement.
{"series": "A free film of monoclinic (P2₁/c) ZrO2 with (011) faces, 8 layers of cations thick, at its crystal's own lattice, with n × (O added as a peroxide) on each face of the cell", "what_changes": "the number n", "about": "These values are gathered from the members' own records, and the series may have further members that aren't given here. A pair of members is compared in the methods that have both. The methods disagree on it if two put it in opposite orders, each by more than any stated margin, and it's otherwise too close to tell if one is within that margin. Signs are counted likewise. A percentage is null where the mean size is within the margin. Agreement between methods doesn't show that they're right.", "quantities": [{"quantity": "the mean surface energy of its two faces, against free O2 at 0 K, in J/m²", "methods_and_checks": ["Single points, in VASP unless another code is named, on r²SCAN+rVV10 structures that the learned potential PET-MAD searched, at 0 K with static nuclei. One-shot HSE06 is HSE06's energy and levels on r²SCAN+rVV10's orbitals, without self-consistency. It hasn't been checked against measurements. A search with twice the effort, from another seed, found a lower form, by over 0.02 J/m², in 3 of 34 films with an ending or moved ions that keep their phase. The largest gain was 0.09 J/m², or 8% of their mean surface energy. The records give the forms so found, but a film with no such start may have missed as much."], "members": [{"member": "n = 1", "r²SCAN+rVV10": 1.806, "r²SCAN": 1.629, "PBEsol": 1.49, "LDA": 1.605, "one-shot HSE06": 1.589, "HSE06": 1.585}, {"member": "n = 3", "r²SCAN+rVV10": 2.291, "r²SCAN": 2.22, "PBEsol": 1.889, "LDA": 1.714, "one-shot HSE06": 2.334}], "agreement": {"margin": 0.02, "all methods": {"on_each_member's_sign": {"agree": 2, "disagree": 0}, "on_each_pair's_order": {"agree": 1, "disagree": 0}}, "r²SCAN against r²SCAN+rVV10": {"on_each_member's_sign": {"agree": 2, "disagree": 0}, "on_each_pair's_order": {"agree": 1, "disagree": 0}, "mean_difference": -0.124, "mean_absolute_difference_as_percent_of_the_mean_size": 6.1, "mean_absolute_difference_in_changes_between_members_as_percent_of_their_mean_size": 21.9}, "PBEsol against r²SCAN+rVV10": {"on_each_member's_sign": {"agree": 2, "disagree": 0}, "on_each_pair's_order": {"agree": 1, "disagree": 0}, "mean_difference": -0.359, "mean_absolute_difference_as_percent_of_the_mean_size": 17.5, "mean_absolute_difference_in_changes_between_members_as_percent_of_their_mean_size": 17.7}, "LDA against r²SCAN+rVV10": {"on_each_member's_sign": {"agree": 2, "disagree": 0}, "on_each_pair's_order": {"agree": 1, "disagree": 0}, "mean_difference": -0.389, "mean_absolute_difference_as_percent_of_the_mean_size": 19.0, "mean_absolute_difference_in_changes_between_members_as_percent_of_their_mean_size": 77.5}, "one-shot HSE06 against r²SCAN+rVV10": {"on_each_member's_sign": {"agree": 2, "disagree": 0}, "on_each_pair's_order": {"agree": 1, "disagree": 0}, "mean_difference": -0.087, "mean_absolute_difference_as_percent_of_the_mean_size": 6.3, "mean_absolute_difference_in_changes_between_members_as_percent_of_their_mean_size": 53.6}}}, {"quantity": "the film's energy over the compound's usual crystal, against free O2 at 0 K, in meV per cation", "methods_and_checks": ["Single points, in VASP unless another code is named, on r²SCAN+rVV10 structures that the learned potential PET-MAD searched, at 0 K with static nuclei. One-shot HSE06 is HSE06's energy and levels on r²SCAN+rVV10's orbitals, without self-consistency. It hasn't been checked against measurements. A search with twice the effort, from another seed, found a lower form, by over 0.02 J/m², in 3 of 34 films with an ending or moved ions that keep their phase. The largest gain was 0.09 J/m², or 8% of their mean surface energy. The records give the forms so found, but a film with no such start may have missed as much."], "members": [{"member": "n = 1", "r²SCAN+rVV10": 534.5, "r²SCAN": 482.2, "PBEsol": 440.9, "LDA": 474.9, "one-shot HSE06": 470.3, "HSE06": 469.0}, {"member": "n = 3", "r²SCAN+rVV10": 677.9, "r²SCAN": 657.0, "PBEsol": 558.9, "LDA": 507.1, "one-shot HSE06": 690.8}], "agreement": {"margin": 3.0, "all methods": {"on_each_member's_sign": {"agree": 2, "disagree": 0}, "on_each_pair's_order": {"agree": 1, "disagree": 0}}, "r²SCAN against r²SCAN+rVV10": {"on_each_member's_sign": {"agree": 2, "disagree": 0}, "on_each_pair's_order": {"agree": 1, "disagree": 0}, "mean_difference": -36.6, "mean_absolute_difference_as_percent_of_the_mean_size": 6.0, "mean_absolute_difference_in_changes_between_members_as_percent_of_their_mean_size": 21.9}, "PBEsol against r²SCAN+rVV10": {"on_each_member's_sign": {"agree": 2, "disagree": 0}, "on_each_pair's_order": {"agree": 1, "disagree": 0}, "mean_difference": -106.0, "mean_absolute_difference_as_percent_of_the_mean_size": 17.5, "mean_absolute_difference_in_changes_between_members_as_percent_of_their_mean_size": 17.7}, "LDA against r²SCAN+rVV10": {"on_each_member's_sign": {"agree": 2, "disagree": 0}, "on_each_pair's_order": {"agree": 1, "disagree": 0}, "mean_difference": -115.0, "mean_absolute_difference_as_percent_of_the_mean_size": 19.0, "mean_absolute_difference_in_changes_between_members_as_percent_of_their_mean_size": 77.5}, "one-shot HSE06 against r²SCAN+rVV10": {"on_each_member's_sign": {"agree": 2, "disagree": 0}, "on_each_pair's_order": {"agree": 1, "disagree": 0}, "mean_difference": -25.7, "mean_absolute_difference_as_percent_of_the_mean_size": 6.4, "mean_absolute_difference_in_changes_between_members_as_percent_of_their_mean_size": 53.8}}}, {"quantity": "the film's gap, in eV", "methods_and_checks": ["Single points, in VASP unless another code is named, on r²SCAN+rVV10 structures that the learned potential PET-MAD searched, at 0 K with static nuclei. One-shot HSE06 is HSE06's energy and levels on r²SCAN+rVV10's orbitals, without self-consistency. The crystals' ionisation energies in HSE06, one-shot or self-consistent, against 9 from photoemission on oxides and GaN: 7% off on average (our mark is 10%), and 3 are too large in size; the changes between them are 71% off (mark 50%), and 24 of 27 go the right way. This missed our marks. A search with twice the effort, from another seed, found a lower form, by over 0.02 J/m², in 3 of 34 films with an ending or moved ions that keep their phase. The largest gain was 0.09 J/m², or 8% of their mean surface energy. The records give the forms so found, but a film with no such start may have missed as much. One-shot gaps are wider than self-consistent ones by 10% in TiO2, 32% in CeO2, and within 5% of them in our other compounds that had both."], "members": [{"member": "n = 1", "r²SCAN+rVV10": 3.88, "one-shot HSE06": 5.16, "HSE06": 5.07}, {"member": "n = 3", "r²SCAN+rVV10": 3.68, "one-shot HSE06": 4.96}], "agreement": {"margin": 0.05, "all methods": {"on_each_member's_sign": {"agree": 2, "disagree": 0}, "on_each_pair's_order": {"agree": 1, "disagree": 0}}, "one-shot HSE06 against r²SCAN+rVV10": {"on_each_member's_sign": {"agree": 2, "disagree": 0}, "on_each_pair's_order": {"agree": 1, "disagree": 0}, "mean_difference": 1.28, "mean_absolute_difference_as_percent_of_the_mean_size": 33.9, "mean_absolute_difference_in_changes_between_members_as_percent_of_their_mean_size": 0.0}}}, {"quantity": "the crystal's ionisation energy through the film's faces, as their mean, in eV", "methods_and_checks": ["Single points, in VASP unless another code is named, on r²SCAN+rVV10 structures that the learned potential PET-MAD searched, at 0 K with static nuclei. One-shot HSE06 is HSE06's energy and levels on r²SCAN+rVV10's orbitals, without self-consistency. The crystals' ionisation energies in HSE06, one-shot or self-consistent, against 9 from photoemission on oxides and GaN: 7% off on average (our mark is 10%), and 3 are too large in size; the changes between them are 71% off (mark 50%), and 24 of 27 go the right way. This missed our marks. A search with twice the effort, from another seed, found a lower form, by over 0.02 J/m², in 3 of 34 films with an ending or moved ions that keep their phase. The largest gain was 0.09 J/m², or 8% of their mean surface energy. The records give the forms so found, but a film with no such start may have missed as much. One-shot gaps are wider than self-consistent ones by 10% in TiO2, 32% in CeO2, and within 5% of them in our other compounds that had both."], "members": [{"member": "n = 1", "r²SCAN+rVV10": 7.25, "one-shot HSE06": 7.98, "HSE06": 7.97}, {"member": "n = 3", "r²SCAN+rVV10": 7.66, "one-shot HSE06": 8.39}], "agreement": {"margin": 0.05, "all methods": {"on_each_member's_sign": {"agree": 2, "disagree": 0}, "on_each_pair's_order": {"agree": 1, "disagree": 0}}, "one-shot HSE06 against r²SCAN+rVV10": {"on_each_member's_sign": {"agree": 2, "disagree": 0}, "on_each_pair's_order": {"agree": 1, "disagree": 0}, "mean_difference": 0.73, "mean_absolute_difference_as_percent_of_the_mean_size": 9.8, "mean_absolute_difference_in_changes_between_members_as_percent_of_their_mean_size": 0.0}}}, {"quantity": "the energy of the change from the bare film, against free O2 at 0 K, in eV for each (O added as a peroxide)", "methods_and_checks": ["Single points, in VASP unless another code is named, on r²SCAN+rVV10 structures that the learned potential PET-MAD searched, at 0 K with static nuclei. One-shot HSE06 is HSE06's energy and levels on r²SCAN+rVV10's orbitals, without self-consistency. It hasn't been checked against measurements. A search with twice the effort, from another seed, found a lower form, by over 0.02 J/m², in 3 of 34 films with an ending or moved ions that keep their phase. The largest gain was 0.09 J/m², or 8% of their mean surface energy. The records give the forms so found, but a film with no such start may have missed as much."], "members": [{"member": "n = 1", "r²SCAN+rVV10": 0.011, "r²SCAN": 0.095, "PBEsol": -0.001, "LDA": -0.2, "one-shot HSE06": 0.244, "HSE06": 0.234}, {"member": "n = 3", "r²SCAN+rVV10": 0.386, "r²SCAN": 0.498, "PBEsol": 0.314, "LDA": 0.019, "one-shot HSE06": 0.669}], "agreement": {"margin": 0.03, "all methods": {"on_each_member's_sign": {"agree": 0, "disagree": 1, "too_close_to_tell": 1}, "on_each_pair's_order": {"agree": 1, "disagree": 0}}, "r²SCAN against r²SCAN+rVV10": {"on_each_member's_sign": {"agree": 1, "disagree": 0, "too_close_to_tell": 1}, "on_each_pair's_order": {"agree": 1, "disagree": 0}, "mean_difference": 0.098, "mean_absolute_difference_as_percent_of_the_mean_size": 49.4, "mean_absolute_difference_in_changes_between_members_as_percent_of_their_mean_size": 7.5}, "PBEsol against r²SCAN+rVV10": {"on_each_member's_sign": {"agree": 1, "disagree": 0, "too_close_to_tell": 1}, "on_each_pair's_order": {"agree": 1, "disagree": 0}, "mean_difference": -0.042, "mean_absolute_difference_as_percent_of_the_mean_size": 21.2, "mean_absolute_difference_in_changes_between_members_as_percent_of_their_mean_size": 16.0}, "LDA against r²SCAN+rVV10": {"on_each_member's_sign": {"agree": 0, "disagree": 0, "too_close_to_tell": 2}, "on_each_pair's_order": {"agree": 1, "disagree": 0}, "mean_difference": -0.289, "mean_absolute_difference_as_percent_of_the_mean_size": 145.6, "mean_absolute_difference_in_changes_between_members_as_percent_of_their_mean_size": 41.6}, "one-shot HSE06 against r²SCAN+rVV10": {"on_each_member's_sign": {"agree": 1, "disagree": 0, "too_close_to_tell": 1}, "on_each_pair's_order": {"agree": 1, "disagree": 0}, "mean_difference": 0.258, "mean_absolute_difference_as_percent_of_the_mean_size": 130.0, "mean_absolute_difference_in_changes_between_members_as_percent_of_their_mean_size": 13.3}}}, {"quantity": "the mean surface stress, in N/m", "methods_and_checks": ["Single points, in VASP unless another code is named, on r²SCAN+rVV10 structures that the learned potential PET-MAD searched, at 0 K with static nuclei. One-shot HSE06 is HSE06's energy and levels on r²SCAN+rVV10's orbitals, without self-consistency. It hasn't been checked against measurements. A search with twice the effort, from another seed, found a lower form, by over 0.02 J/m², in 3 of 34 films with an ending or moved ions that keep their phase. The largest gain was 0.09 J/m², or 8% of their mean surface energy. The records give the forms so found, but a film with no such start may have missed as much."], "members": [{"member": "n = 1", "r²SCAN+rVV10": 1.81}, {"member": "n = 3", "r²SCAN+rVV10": -0.07}]}]}